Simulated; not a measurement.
{"formula": "HgC4N2H4Cl2", "space_group": "C2/m", "property": "Seebeck coefficient against doping and temperature", "of": {"carriers": "electrons"}, "method": {"name": "Boltzmann equation at a constant relaxation time, on r²SCAN's bands with spin–orbit coupling and without rVV10", "program": "The DFT code and BoltzTraP2 26.3.1", "known_error": "In our only tests with gaps over 1 eV in r²SCAN, on three oxides and TiCoSb, whose gaps reach 2.2 eV, it fell short of all 14 measured coefficients, typically by a third."}, "notes": ["BoltzTraP2 interpolated the bands from 241 k-points that symmetry leaves distinct, and misses further points near the edges by about 1 meV.", "Each mass is that of one parabolic band with as many electrons and the same conductivity or Seebeck coefficient.", "The values without an axis are for grains of all orientations side by side. In so low a symmetry the axes are the conductivity's principal ones, which are found anew at each doping and temperature.", "While one sign of carrier conducts, the coefficient depends on how the relaxation time changes with energy, and not on its length. The second set of values has scattering in proportion to the density of states, which in doped crystals missed measurements by more, nearly always falling short, and sometimes had the wrong sign.", "The highest power factor is sought among the dopings of 10¹⁷ to 10²¹ per cm³ that give the coefficient the carriers' own sign, and leave the Fermi level within 0.5 eV of the gap.", "Doping only moves the Fermi level in the static crystal's bands, which is crude at 10²¹ per cm³. Phonon drag and polarons are left out, and whether the crystal can be so doped or so heated isn't calculated.", "The remaining notes are on the crystal's structure and ground state.", "The gap in r²SCAN+rVV10 is typically 20 to 30% too narrow, by our tests."], "caution": "The crystal's structure or ground state is in some doubt; see the notes after the results.", "structure": {"cell": {"a": 11.702, "b": 7.568, "c": 3.786, "beta": 94.99}, "sites": [["Hg", "2a", 0, 0, 0], ["C", "8j", 0.0904, 0.4083, 0.9047], ["N", "4g", 0, 0.3185, 0], ["H", "8j", 0.1629, 0.3335, 0.8249], ["Cl", "4i", 0.1631, 0, 0.5436]], "relaxed_in": "r²SCAN+rVV10", "starting_structure": "a measured one from the Crystallography Open Database"}, "values": {"net_doping_per_cm3": [1e+18, 1e+19, 1e+20, 1e+21], "seebeck_coefficient_microvolt_per_K": {"300 K": [-568, -371, -184, -52], "600 K": [-660, -462, -267, -96], "900 K": [-710, -512, -315, -129]}, "seebeck_coefficient_with_scattering_by_density_of_states_microvolt_per_K": {"300 K": [-508, -312, -130, 0], "600 K": [-597, -399, -204, -31], "900 K": [-650, -452, -255, -68]}, "seebeck_coefficient_by_axis_microvolt_per_K": {"best conducting": {"300 K": [-564, -367, -180, -45], "600 K": [-651, -453, -258, -85], "900 K": [-699, -501, -304, -120]}, "second": {"300 K": [-569, -372, -185, -50], "600 K": [-658, -460, -264, -88], "900 K": [-704, -505, -308, -118]}, "third": {"300 K": [-575, -378, -193, -70], "600 K": [-686, -488, -295, -130], "900 K": [-744, -546, -349, -159]}}, "conductivity_over_relaxation_time_1e18_per_ohm_m_s": {"300 K": [0.015, 0.15, 1.5, 10], "600 K": [0.012, 0.11, 1.1, 7.8], "900 K": [0.0081, 0.081, 0.78, 5.9]}, "conductivity_over_relaxation_time_by_axis_1e18_per_ohm_m_s": {"best conducting": {"300 K": [0.023, 0.23, 2.2, 14], "600 K": [0.017, 0.17, 1.6, 11], "900 K": [0.011, 0.11, 1.1, 7.8]}, "second": {"300 K": [0.015, 0.15, 1.5, 10], "600 K": [0.012, 0.12, 1.1, 7.7], "900 K": [0.008, 0.079, 0.77, 5.7]}, "third": {"300 K": [0.0074, 0.074, 0.72, 5.8], "600 K": [0.0063, 0.063, 0.61, 5.1], "900 K": [0.0051, 0.051, 0.5, 4.3]}}, "fermi_level_above_the_conduction_band_bottom_eV": {"300 K": [-0.11, -0.05, 0.02, 0.16], "600 K": [-0.28, -0.16, -0.03, 0.13], "900 K": [-0.48, -0.3, -0.12, 0.09]}, "conductivity_mass_in_electron_masses": {"300 K": [1.8, 1.8, 1.9, 2.8], "600 K": [2.4, 2.5, 2.6, 3.6], "900 K": [3.5, 3.5, 3.6, 4.7]}, "seebeck_mass_in_electron_masses": {"300 K": [1.8, 1.8, 1.8, 1.7], "600 K": [1.8, 1.8, 1.8, 1.7], "900 K": [1.8, 1.8, 1.8, 1.6]}, "highest_power_factor_over_relaxation_time_1e10_W_per_m_K2_s": {"300 K": 5.1, "600 K": 9.9, "900 K": 11}, "doping_at_that_power_factor_per_cm3": {"300 K": 2e+20, "600 K": 3e+20, "900 K": 5e+20}, "seebeck_coefficient_at_that_power_factor_microvolt_per_K": {"300 K": -148, "600 K": -173, "900 K": -185}, "gap_of_these_bands_eV": 2.39}, "ground_state": {"method": "r²SCAN+rVV10", "program": "dft", "energy_above_hull_meV_per_atom": 259, "magnetic_order": "none"}, "notes_on_the_results": {"notes": ["The bands have a gap of 2.39 eV, against a gap of 2.44 eV without spin–orbit coupling.", "Within 0.3 eV of their bottom, the conduction bands have minima at the zone-boundary point k = (1, 0, −0.5) (one valley). Here k is in the reciprocal axes of the conventional cell. Valleys with a barrier of under 15 meV between them count as one.", "The remaining notes are on the crystal's structure and ground state.", "Its volume ends 6% smaller than in the measured structure from which it began. The calculation leaves out thermal and zero-point expansion.", "Learned potentials relaxed some other structures of this formula and put them higher, and DFT didn't calculate them, so one may still be lower."]}, "run_times": {"this_property": ["r²SCAN single point, 2 runs (13 atoms): 7 s (54 k-points) and 10 s (240 k-points) on 4 vCPUs (AMD EPYC).", "r²SCAN single point with band energies (13 atoms, 54 k-points, bands at 118 k-points): 7 s on 16 vCPUs (AMD EPYC).", "r²SCAN single point with band energies, 2 runs (13 atoms, 54 k-points): 8 s (bands at 22 k-points) and 9 s (bands at 15 k-points) on 4 vCPUs (AMD EPYC).", "r²SCAN+SOC single point with band energies, 2 runs (13 atoms, 54 k-points): 14 s (bands at 74 k-points) and 16 s (bands at 207 k-points) on 16 vCPUs.", "BoltzTraP2, band interpolation and Boltzmann transport (13 atoms, 6 bands, 241 irreducible k-points): 3 s on 4 vCPUs (AMD EPYC).", "BoltzTraP2, band interpolation and search for valleys (13 atoms, 6 bands, 241 irreducible k-points): 2 s on 4 vCPUs (AMD EPYC).", "Together these used 12 vCPU-minutes."]}}